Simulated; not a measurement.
{"series": "CH2CHC* → CH2* + CHC* on CoSi(100)", "what_changes": "the layer that covers the face", "about": "These values are gathered from the members' own records, and the series may have further members that aren't given here. A pair of members is compared in the methods that have both. The methods disagree on it if two put it in opposite orders, each by more than any stated margin, and it's otherwise too close to tell if one is within that margin. Signs are counted likewise. A percentage is null where the mean size is within the margin. Agreement between methods doesn't show that they're right.", "quantities": [{"quantity": "the top above the reactants, in eV", "methods_and_checks": ["Plane-wave PAW DFT. rev-vdW-DF2 made the structures and vibrations, from starts that learned potentials proposed, and r²SCAN+rVV10, optB88-vdW and RPBE are single points on those structures. optB88-vdW is close kin to rev-vdW-DF2, so their agreement shows little. RPBE has no dispersion, so it binds large fragments too weakly, to the slab and to each other. A star marks what is adsorbed. Energies are electronic, with no zero-point energy unless they say so. PET-MAD ran with D3 dispersion. A covered cell keeps its whole layer, and no barrier to getting through that is counted. Against 15 barriers of small molecules on Ru, Rh, Ir and NiAl, derived from measurements (three are those of functionals that match molecular beams, one of them RPBE), the mean absolute error was 0.41 eV (46% of the mean size) in rev-vdW-DF2, 0.50 (55%) in r²SCAN+rVV10, 0.35 (39%) in optB88-vdW and 0.16 (18%) in RPBE. On average rev-vdW-DF2 put the 7 from the gas 0.56 eV (77%) too low, the 5 splittings on the surface 0.29 eV (31%) too low and the 3 recombinations 0.28 eV (22%) too high. In rev-vdW-DF2, 29 differences between them of over 0.2 eV (0.87 on average) were 58% off, and 86% had the right sign. So rev-vdW-DF2 missed our pass mark (0.2 eV and 25%, with differences under 50% off and 85% right in sign). RPBE met it. Trends between faces are barely tested. No measured case had a halogen, a precursor or a large ligand, or was on Mo or a silicide. That check is of clean faces. Among spectators only two values were checked, water's binding among O on Ru and CO's barrier to burning among O on Rh (with 0.44 of a layer, against the measured 0.5), and the mean absolute error was 0.18 eV (20% of the mean size) in rev-vdW-DF2, 0.33 (37%) in r²SCAN+rVV10, 0.18 (21%) in optB88-vdW and 0.27 (30%) in RPBE. These are too few for a pass."], "members": [{"member": "none", "rev-vdW-DF2": 1.49, "r²SCAN+rVV10": 1.48, "optB88-vdW": 1.53, "RPBE": 1.53}, {"member": "Si*, 18 in the cell, or 15.4 a nm²", "note": "Its own record lists doubts.", "rev-vdW-DF2": 2.54, "r²SCAN+rVV10": 2.56, "optB88-vdW": 2.6, "RPBE": 2.73}], "agreement": {"margin": 0.05, "all methods but RPBE": {"on_each_member's_sign": {"agree": 2, "disagree": 0}, "on_each_pair's_order": {"agree": 1, "disagree": 0}}, "all methods": {"on_each_member's_sign": {"agree": 2, "disagree": 0}, "on_each_pair's_order": {"agree": 1, "disagree": 0}}, "r²SCAN+rVV10 against rev-vdW-DF2": {"on_each_member's_sign": {"agree": 2, "disagree": 0}, "on_each_pair's_order": {"agree": 1, "disagree": 0}, "mean_difference": 0.005, "mean_absolute_difference_as_percent_of_the_mean_size": 0.7, "mean_absolute_difference_in_changes_between_members_as_percent_of_their_mean_size": 2.9}, "optB88-vdW against rev-vdW-DF2": {"on_each_member's_sign": {"agree": 2, "disagree": 0}, "on_each_pair's_order": {"agree": 1, "disagree": 0}, "mean_difference": 0.05, "mean_absolute_difference_as_percent_of_the_mean_size": 2.5, "mean_absolute_difference_in_changes_between_members_as_percent_of_their_mean_size": 1.9}, "RPBE against rev-vdW-DF2": {"on_each_member's_sign": {"agree": 2, "disagree": 0}, "on_each_pair's_order": {"agree": 1, "disagree": 0}, "mean_difference": 0.115, "mean_absolute_difference_as_percent_of_the_mean_size": 5.7, "mean_absolute_difference_in_changes_between_members_as_percent_of_their_mean_size": 14.3}}}]}